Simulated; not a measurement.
{"film": "amorphous In–Ga–Zn oxide (In:Ga:Zn = 3:2:1)", "defect": "an oxygen vacancy", "method": "Plane-wave PAW DFT in VASP 6.6.1, with the potentials In_d, Ga_d_GW, Zn, O and H, at 450 eV, in a periodic amorphous cell of about 72 metal atoms, made self-consistent at the one k-point (¼, ¼, ¼). Each run begins with a rough one in PBEsol, which in a charged cell gives a BRMIX warning, as it starts from neutral atoms. Every run is a single point at a structure that r²SCAN relaxed in our DFT code, in a cell that a learned potential had quenched. A defect's structure is a minimum from a search about one site. It needn't be the lowest there, nor its charge the stable one. The cell has one defect for about 100 O, and a uniform background cancels any charge. Its O are matched to the perfect film's by the least movement, which also names any vacant site, and a distance from the defect is from the nearest of that site and its H. r²SCAN and LAK are meta-GGAs, and HSE06 is a screened hybrid. A hyperfine coupling, as ESR or ENDOR sees it, is between the cell's one unpaired electron and a nucleus, with the atoms at rest, scalar relativity and no spin–orbit coupling. It has an isotropic (Fermi contact) part and a dipolar one, and its principal values include both. The core's polarisation is included for O, and left out for the metals. The nuclear g-factors are 5.586 for ¹H, −0.758 for ¹⁷O, 1.231 for ¹¹⁵In, 1.344 for ⁶⁹Ga and 0.350 for ⁶⁷Zn, from PySCF's table. An atom's spin is that within its own sphere, so the atoms' spins add up to less than one, and H's small sphere holds only about 37% of a neutral H atom's. The spread is the share of the atoms over which the spin lies, by the participation ratio of their spins' sizes. The pattern's standard deviation is that in field of all the ESR lines together, resolved splittings included, from the couplings of all the cell's In, Ga and H, taken as those isotopes, over all directions, at a g of 2 and in a much greater field. It isn't one line's width, and where one nucleus gives most of it, ESR may see separate lines. In, Ga and Zn count as bonded to O within 2.65, 2.35 and 2.5 Å, and to H within 2.45, 2.2 and 2.25, and H to O within 1.3.", "film's_making": "The film is modelled by 8 cubic, periodic and stoichiometric cells of 174 atoms, with no surface and no hydrogen of their own. A learned potential cooled each from a melt, at 10 K/ps from 1,900 to 700 K, at no pressure. r²SCAN relaxed the cells to zero pressure, though a cube keeps a shear stress of about 1 GPa, and aged them: it put a vacancy (neutral, and +2) or a proton at each O, or a hydride beside each metal atom, relaxed, undid that and relaxed again, and kept any form that was over 0.04 eV lower with no O–O or metal–metal bond. A wider search can still find lower ones. A sputtered or ALD film isn't made so, and its structure may differ.", "known_errors": "Such a form is almost never the stable one, and many sites have none. Of about 2,100, 99% lay over the mean of the two neighbouring charges in HSE06, and a neutral H atom by 1.7 to 3.2 eV. In eight small radicals in r²SCAN, each element's largest principal values were on average within 3% of those of PySCF with all electrons. In another, whose spin lies in a p orbital of O, r²SCAN's isotropic part there was 50% too large, and HSE06's 4%. At a Zn with spin in its d shell, the core's term that is left out can exceed the isotropic coupling. In six defects' cells in r²SCAN, four k-points moved the largest isotropic coupling by at most 3%, though in three the gap closed, so a larger cell, which wasn't tried, might not hold the electron so. LAK's and HSE06's values are at r²SCAN's structure, and would differ at their own. No second code has repeated a film.", "lab_check": "Against the largest principal values at ten nuclei, of interstitial Zn in ZnSe, H in CaF₂, muonium in MgO and the radicals ZnH, GaO and InO, HSE06's median miss was 5%, with eight within 30%, which passes our bars of 15% and three quarters. r²SCAN's was 5%, and LAK's 6%. But the only Ga and In among them, in GaO and InO, were 46 and 68% too small in HSE06, 30 and 44% in r²SCAN, and 10 and 12% in LAK. We found no measured coupling of a vacancy, or in a film.", "series": "Hyperfine couplings: oxygen vacancies in amorphous In–Ga–Zn oxide (In:Ga:Zn = 3:2:1)", "cell": {"name": "cell 2, site 113", "atoms_with_no_defect": "In36 Ga24 Zn12 O102", "side_Å": 13.08, "film's_density_g/cm³": 6.15}, "charge": "+1", "metals_about_the_vacant_site_in_the_perfect_film": "In2Ga2", "atoms_within_4_Å_of_the_defect_or_described_below,_by_their_numbers_in_this_cell,_xyz_in_Å": "the vacant site: 0.00 0.00 0.00; In 19: -2.04 -0.01 -0.65; O 114: -0.25 0.63 2.20; Ga 48: 0.06 2.07 1.03; In 2: 1.03 -1.06 1.79; Ga 47: 2.09 0.34 -1.08; O 90: 1.75 1.62 0.37; O 107: 1.09 -0.97 -2.04; O 146: 0.14 -2.46 0.50; O 165: 2.58 -0.92 0.33; O 136: -1.18 0.84 -2.57; In 14: -0.32 -2.54 -1.52; O 147: 1.36 1.64 -2.31; O 134: -0.89 3.03 -0.20; O 98: -3.02 0.48 1.21; O 110: -2.18 -1.56 -2.13; Ga 59: 0.57 0.21 -3.41; O 125: -2.69 -2.19 0.50; Ga 53: -1.36 -2.99 1.47; O 104: -0.94 -1.88 2.93; In 4: -2.14 -0.03 3.05; In 27: -0.64 2.82 -2.45; Ga 56: 3.10 1.59 1.61; O 123: 2.38 0.66 3.02; In 24: -4.76 1.56 0.45", "about_this_form": ["In r²SCAN this form's highest filled level lies over the conduction edge or within 0.6 eV of it, so in a larger cell the band may take its electrons."], "electrons": "one more than O²⁻, OH⁻, H⁻ and H₂ need", "spin's_spread": {"r²SCAN": 0.086, "LAK": 0.062, "HSE06": 0.055}, "atom_with_the_most_spin_in_its_sphere": {"r²SCAN": "In 19", "LAK": "In 19", "HSE06": "In 19"}, "nuclei,_which_are_any_H_and_the_atoms_with_the_most_spin_or_contact_density": [{"nucleus": "¹¹⁵In of atom 19", "neighbours": "O at 2.08, 2.15, 2.15, 2.27 and 2.55 Å; nearest metal Zn at 3.13 Å", "from_the_defect_Å": 2.15, "in_the_perfect_film": "O at 2.06, 2.09, 2.16, 2.20, 2.21 and 2.41 Å; nearest metal Ga at 3.05 Å", "moved_from_there_Å": 0.34, "spin_in_s,_p_and_d": {"r²SCAN": "0.104 0.050 0.003", "LAK": "0.124 0.063 0.001", "HSE06": "0.134 0.055 0.005"}, "isotropic_coupling_MHz": {"r²SCAN": 3278, "LAK": 3680, "HSE06": 3847}, "principal_values_MHz": {"r²SCAN": [3228, 3229, 3376], "LAK": [3616, 3619, 3806], "HSE06": [3788, 3789, 3964]}}, {"nucleus": "¹⁷O of atom 98", "neighbours_(and_how_many_O_each_metal_has)": "In at 2.11 Å (6 O), In at 2.15 Å (5 O), In at 2.19 Å (6 O), Zn at 2.20 Å (5 O)", "from_the_defect_Å": 3.28, "in_the_perfect_film": "Zn at 2.07 Å (5 O), In at 2.12 Å (6 O), In at 2.16 Å (6 O), In at 2.25 Å (6 O)", "moved_from_there_Å": 0.17, "spin_in_s,_p_and_d": {"r²SCAN": "0.007 0.031 0.000", "LAK": "0.007 0.038 0.000", "HSE06": "0.009 0.035 0.000"}, "isotropic_coupling_MHz": {"r²SCAN": -66.4, "LAK": -69.3, "HSE06": -79.2}, "principal_values_MHz": {"r²SCAN": [-60.1, -60.7, -78.3], "LAK": [-62.3, -62.6, -83.0], "HSE06": [-71.7, -72.1, -93.8]}}, {"nucleus": "¹⁷O of atom 136", "neighbours_(and_how_many_O_each_metal_has)": "Ga at 2.04 Å (5 O), In at 2.06 Å (6 O), In at 2.15 Å (6 O), In at 2.27 Å (5 O)", "from_the_defect_Å": 2.95, "in_the_perfect_film": "Ga at 2.00 Å (5 O), In at 2.06 Å (6 O), In at 2.11 Å (6 O), In at 2.20 Å (6 O)", "moved_from_there_Å": 0.15, "spin_in_s,_p_and_d": {"r²SCAN": "0.006 0.025 0.000", "LAK": "0.006 0.031 0.000", "HSE06": "0.007 0.028 0.000"}, "isotropic_coupling_MHz": {"r²SCAN": -57.1, "LAK": -60.5, "HSE06": -67.2}, "principal_values_MHz": {"r²SCAN": [-52.0, -52.5, -66.8], "LAK": [-54.7, -55.0, -71.8], "HSE06": [-61.2, -61.5, -78.8]}}, {"nucleus": "⁶⁹Ga of atom 48", "neighbours": "O at 1.82, 1.87, 1.88 and 1.90 Å; nearest metal Zn at 2.99 Å", "from_the_defect_Å": 2.31, "in_the_perfect_film": "O at 1.88, 1.89, 1.96, 1.96 and 2.04 Å; nearest metal Zn at 3.00 Å", "moved_from_there_Å": 0.3, "spin_in_s,_p_and_d": {"r²SCAN": "0.005 0.002 0.002", "LAK": "0.004 0.001 0.003", "HSE06": "0.005 0.003 0.003"}, "isotropic_coupling_MHz": {"r²SCAN": 107, "LAK": 84, "HSE06": 104}, "principal_values_MHz": {"r²SCAN": [104, 105, 114], "LAK": [80, 81, 92], "HSE06": [100, 101, 112]}}, {"nucleus": "¹¹⁵In of atom 24", "neighbours": "O at 2.11, 2.14, 2.19, 2.20, 2.21 and 2.38 Å; nearest metal Zn at 2.97 Å", "from_the_defect_Å": 5.03, "in_the_perfect_film": "O at 2.10, 2.10, 2.17, 2.22, 2.25 and 2.45 Å; nearest metal Zn at 2.96 Å", "moved_from_there_Å": 0.05, "spin_in_s,_p_and_d": {"r²SCAN": "0.007 0.001 0.000", "LAK": "0.006 0.000 0.000", "HSE06": "0.008 0.001 0.000"}, "isotropic_coupling_MHz": {"r²SCAN": 227, "LAK": 177, "HSE06": 215}, "principal_values_MHz": {"r²SCAN": [226, 227, 229], "LAK": [176, 176, 179], "HSE06": [214, 214, 218]}}, {"nucleus": "¹¹⁵In of atom 4", "neighbours": "O at 2.11, 2.13, 2.17, 2.18, 2.20 and 2.61 Å; nearest metal Zn at 3.14 Å", "from_the_defect_Å": 3.73, "in_the_perfect_film": "O at 2.11, 2.12, 2.13, 2.14, 2.28 and 2.57 Å; nearest metal Zn at 3.15 Å", "moved_from_there_Å": 0.04, "spin_in_s,_p_and_d": {"r²SCAN": "0.007 0.000 0.000", "LAK": "0.006 0.000 0.000", "HSE06": "0.008 0.000 0.000"}, "isotropic_coupling_MHz": {"r²SCAN": 212, "LAK": 163, "HSE06": 218}, "principal_values_MHz": {"r²SCAN": [212, 212, 213], "LAK": [163, 163, 164], "HSE06": [218, 218, 220]}}, {"nucleus": "¹¹⁵In of atom 2", "neighbours": "O at 2.09, 2.10, 2.13, 2.15, 2.42 and 2.51 Å; nearest metal Ga at 3.09 Å", "from_the_defect_Å": 2.32, "in_the_perfect_film": "O at 2.11, 2.13, 2.19, 2.20, 2.24 and 2.32 Å; nearest metal Ga at 3.07 Å", "moved_from_there_Å": 0.17, "spin_in_s,_p_and_d": {"r²SCAN": "0.005 0.000 0.000", "LAK": "0.004 -0.001 0.000", "HSE06": "0.006 0.000 0.000"}, "isotropic_coupling_MHz": {"r²SCAN": 160, "LAK": 126, "HSE06": 160}, "principal_values_MHz": {"r²SCAN": [160, 160, 162], "LAK": [125, 126, 128], "HSE06": [159, 160, 162]}}], "ESR_pattern's_standard_deviation_mT": {"whole": {"r²SCAN": 341.4, "LAK": 380.2, "HSE06": 398.1}, "without_the_nucleus_that_adds_most": {"r²SCAN": 58.1, "LAK": 43.5, "HSE06": 50.8}}, "run_times": ["r²SCAN single point with spin, and hyperfine couplings, in VASP (173 atoms): 1,876 s on 16 vCPUs (Intel Xeon).", "LAK single point with spin, and hyperfine couplings, in VASP (173 atoms): 1,355 s on 16 vCPUs (Intel Xeon).", "HSE06 single point with spin, and hyperfine couplings, in VASP (173 atoms): 4,262 s on 32 vCPUs (AMD EPYC)."]}